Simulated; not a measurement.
{"material": "amorphous B₀.₇La₀.₃O₁.₅ on monolayer WSe₂", "family": "amorphous insulators on monolayer channels", "design": {"channel": "WSe2", "host": "B", "guest": "La", "share": 0.3, "nitrogen": 0}, "what": "one periodic stack of amorphous B₀.₇La₀.₃O₁.₅ and monolayer WSe₂, with two interfaces", "formula": "La16W12B38H8O85Se24", "method": "A stack is periodic, with one perfect trigonal prismatic sheet of 12 formula units between the two faces of a film of the insulator. The film was melted and quenched alone by the learned potential PET-MAD, with every mass set to 25 u, and four hydrogens on each face, which extra anions balance (two H₂O in an oxide). Restraints kept it within 21 Å, the anions apart, and each hydrogen on an anion near its face. That potential, with D3's dispersion, laid the sheet on the film and set the stack's height. Then r²SCAN+rVV10 relaxed its atoms for up to about eight steps at Γ, and r²SCAN at one other k-point lined up the sheet and the film's middle by the potentials at their atoms. The insulator's edges are medians over 6 cells of the glass alone, which PET-MAD quenched and r²SCAN relaxed. They are from PBE0 with 1/ε∞ of exact exchange, in one snapshot of PET-MAD's zero-point and 300 K vibrations. The sheet is cut from the 2H crystal, as r²SCAN+rVV10 relaxes that. Its edges are the free sheet's in HSE06, each moved as spin–orbit coupling moves r²SCAN's. The code is our DFT code, but for the crystal, the spin–orbit shifts and the glass's ε∞, which are VASP's.", "check_against_measurements": {"summary": "This method failed its check, against 20 barriers for holes by photoemission on MoS₂ and WS₂ of one or more layers. A change of insulator was 1.31 eV off (root mean square), where 0.5 was allowed and predicting no change gives 1.28. The values were 1.0 eV off, and the worst, one each of TiO₂ and ZnO, 2.5 eV. Three changes of channel on silica were 0.95 eV off, against 0.57. Six conduction edges by internal photoemission were from 0.4 eV too low to 1.4 eV too high. These figures are from before hydrogen was tethered to the anions in the melt. The channel's gap, which the barrier for electrons subtracts, is unchecked, as are the density, the permittivity and the bonds.", "properties": {}}, "caveats": ["The barriers rest on the dipoles of the film's faces, which the potential and the assumed amount of hydrogen set, and the standard errors leave that out. The potential feels no long-range field, and nothing keeps a film unpolarised. So a stack's barriers are for the film's middle, between faces whose own can differ by 2 eV. An insulator that is grown on a sheet may meet it quite differently, and its screening of the sheet's gap isn't included.", "A stack has a gap if r²SCAN gives it over 0.3 eV at its one k-point. The others are averaged in, and the mean is unsound if they are the majority.", "By our own rule, a cell is partly crystallised if its cations' strongest Bragg peak is over half a perfect crystal's. Glassy ones have 0.15 to 0.4 of it, and some lie between.", "The hybrid's gaps of these glasses can miss those of real films by about 2 eV either way. Silica's is 9.9 eV against a measured 8.9 (Afanas'ev and Stesmans, 2000).", "The quick quench leaves defects in some films, such as molecules of water, or silicon with under four anions."], "this_stack": {"electron_barrier_ev": 2.094, "hole_barrier_ev": 3.738, "r2scan_gap_at_one_k_point_ev": 2.29}, "mean_of_all_stacks": {"electron_barrier_ev": 2.69, "hole_barrier_ev": 3.142, "percent_with_a_gap": 100.0}, "partly_crystallised": false, "strongest_bragg_peak_of_the_cations": 0.136, "closest_pair_across_without_hydrogen": {"atoms": "Se–O", "angstrom": 3.17}, "hydrogens_on_no_anion": 0, "oxygens_with_two_or_more_hydrogens": 1, "quench_ps": 15.6, "structure_from_learned_potential": {"lattice_angstrom": [[11.424, 0.0, 0.0], [-5.712, 9.894, 0.0], [0.0, 0.0, 27.624]], "sites_fractional": [["W", 0.1761, 0.6734, 0.0554], ["Se", 0.843, 0.3393, 0.9957], ["Se", 0.8424, 0.3409, 0.1161], ["W", 0.3429, 0.0069, 0.0555], ["Se", 0.0096, 0.6736, 0.9951], ["Se", 0.0091, 0.6732, 0.1156], ["W", 0.177, 0.174, 0.0563], ["Se", 0.8439, 0.8415, 0.9955], ["Se", 0.8426, 0.8396, 0.116], ["W", 0.3418, 0.5061, 0.0557], ["Se", 0.0111, 0.1743, 0.9966], ["Se", 0.0098, 0.1737, 0.1165], ["W", 0.5091, 0.841, 0.0557], ["Se", 0.1754, 0.5059, 0.9954], ["Se", 0.1765, 0.5079, 0.1162], ["W", 0.5097, 0.3404, 0.0554], ["Se", 0.1762, 0.0075, 0.9955], ["Se", 0.1762, 0.0063, 0.1161], ["W", 0.6774, 0.6735, 0.0554], ["Se", 0.3422, 0.3398, 0.9955], ["Se", 0.3441, 0.3413, 0.1161], ["W", 0.8435, 0.0072, 0.0561], ["Se", 0.5093, 0.6734, 0.9961], ["Se", 0.5101, 0.6737, 0.1156], ["W", 0.6756, 0.1739, 0.056], ["Se", 0.3429, 0.8401, 0.995], ["Se", 0.3422, 0.8401, 0.1158], ["W", 0.8427, 0.5068, 0.0553], ["Se", 0.5098, 0.1735, 0.9952], ["Se", 0.5088, 0.1739, 0.116], ["W", 0.0095, 0.8401, 0.0556], ["Se", 0.6766, 0.5067, 0.995], ["Se", 0.6765, 0.507, 0.1154], ["W", 0.0099, 0.3406, 0.0562], ["Se", 0.6769, 0.0082, 0.9962], ["Se", 0.6759, 0.0069, 0.1161], ["B", 0.8226, 0.3632, 0.2848], ["La", 0.5204, 0.6968, 0.8762], ["O", 0.9548, 0.6899, 0.6933], ["O", 0.3965, 0.4879, 0.7047], ["O", 0.0287, 0.9013, 0.6202], ["O", 0.4513, 0.6849, 0.3547], ["B", 0.062, 0.2478, 0.5672], ["O", 0.7192, 0.2562, 0.3113], ["O", 0.2566, 0.3453, 0.4347], ["O", 0.8183, 0.1855, 0.7705], ["B", 0.9085, 0.7105, 0.7999], ["O", 0.4037, 0.1561, 0.6996], ["O", 0.5263, 0.6977, 0.6656], ["O", 0.4439, 0.0236, 0.4831], ["La", 0.9251, 0.4158, 0.7968], ["O", 0.0505, 0.5062, 0.6397], ["La", 0.2646, 0.0704, 0.6215], ["La", 0.5754, 0.448, 0.7902], ["B", 0.8522, 0.21, 0.8819], ["O", 0.6113, 0.2701, 0.7434], ["O", 0.153, 0.447, 0.8156], ["La", 0.6447, 0.9388, 0.6432], ["B", 0.8732, 0.8684, 0.5029], ["B", 0.5995, 0.2066, 0.6237], ["B", 0.8418, 0.6161, 0.7199], ["O", 0.7186, 0.8895, 0.8923], ["O", 0.9139, 0.8235, 0.4632], ["B", 0.901, 0.0533, 0.3733], ["O", 0.565, 0.3279, 0.2864], ["B", 0.3552, 0.8502, 0.6325], ["O", 0.01, 0.7059, 0.5016], ["O", 0.9102, 0.8642, 0.5485], ["O", 0.8882, 0.1578, 0.3797], ["O", 0.481, 0.8925, 0.4228], ["O", 0.2485, 0.9766, 0.5373], ["O", 0.3678, 0.5844, 0.4514], ["B", 0.9878, 0.7595, 0.4611], ["O", 0.5243, 0.1921, 0.3571], ["O", 0.8061, 0.8588, 0.6271], ["B", 0.9137, 0.8986, 0.363], ["O", 0.9981, 0.2107, 0.6105], ["O", 0.4221, 0.9017, 0.6757], ["O", 0.3747, 0.3068, 0.6084], ["La", 0.9857, 0.6479, 0.6059], ["B", 0.3435, 0.9919, 0.511], ["La", 0.2517, 0.7082, 0.3911], ["O", 0.1853, 0.5436, 0.3093], ["O", 0.7121, 0.1001, 0.8735], ["O", 0.9217, 0.7879, 0.3554], ["O", 0.6471, 0.5887, 0.4016], ["La", 0.9592, 0.9341, 0.7063], ["O", 0.6644, 0.0996, 0.4568], ["O", 0.3751, 0.8807, 0.3194], ["O", 0.4468, 0.3617, 0.4755], ["B", 0.8647, 0.1066, 0.7487], ["B", 0.6859, 0.9067, 0.5222], ["O", 0.7878, 0.4294, 0.2521], ["O", 0.9203, 0.6809, 0.8478], ["B", 0.1216, 0.6865, 0.5064], ["O", 0.5269, 0.6435, 0.7941], ["La", 0.3423, 0.66, 0.5388], ["O", 0.1924, 0.9699, 0.7103], ["O", 0.8077, 0.4317, 0.5704], ["O", 0.9049, 0.1268, 0.8953], ["O", 0.2943, 0.6204, 0.874], ["La", 0.7345, 0.2081, 0.5405], ["O", 0.7851, 0.0085, 0.7151], ["B", 0.9108, 0.8789, 0.599], ["O", 0.7007, 0.5637, 0.5683], ["B", 0.2077, 0.5683, 0.8376], ["La", 0.2129, 0.7621, 0.7224], ["B", 0.0686, 0.235, 0.6542], ["La", 0.5992, 0.7646, 0.4257], ["B", 0.0302, 0.7706, 0.3686], ["O", 0.9326, 0.8254, 0.781], ["O", 0.5805, 0.5277, 0.8733], ["B", 0.7178, 0.544, 0.3831], ["B", 0.6649, 0.4262, 0.2564], ["O", 0.9854, 0.2558, 0.5301], ["La", 0.588, 0.0857, 0.7951], ["La", 0.8132, 0.2986, 0.4018], ["B", 0.4397, 0.6216, 0.7012], ["O", 0.4003, 0.6888, 0.736], ["O", 0.1558, 0.6534, 0.8165], ["O", 0.5633, 0.8035, 0.5092], ["B", 0.722, 0.4677, 0.5504], ["O", 0.7149, 0.9957, 0.5577], ["O", 0.154, 0.4413, 0.4827], ["O", 0.7792, 0.4863, 0.3672], ["O", 0.5124, 0.1629, 0.5862], ["B", 0.2629, 0.4584, 0.4555], ["O", 0.0719, 0.5108, 0.7257], ["B", 0.3575, 0.3175, 0.4366], ["B", 0.4887, 0.2431, 0.3954], ["O", 0.3614, 0.9946, 0.7651], ["O", 0.3704, 0.4969, 0.5795], ["B", 0.3196, 0.0445, 0.7293], ["B", 0.0543, 0.4706, 0.3273], ["O", 0.5998, 0.3013, 0.6579], ["B", 0.457, 0.6236, 0.3165], ["O", 0.9884, 0.1221, 0.7595], ["B", 0.0208, 0.3541, 0.4944], ["O", 0.4647, 0.5695, 0.2788], ["O", 0.9167, 0.3616, 0.4762], ["O", 0.219, 0.8106, 0.6335], ["O", 0.9037, 0.3393, 0.8762], ["O", 0.1899, 0.2736, 0.5593], ["O", 0.0394, 0.4788, 0.3749], ["B", 0.5617, 0.3532, 0.4735], ["O", 0.6944, 0.1684, 0.6283], ["B", 0.4836, 0.7288, 0.7779], ["O", 0.1212, 0.7699, 0.3401], ["O", 0.0749, 0.3359, 0.6834], ["B", 0.544, 0.244, 0.7023], ["O", 0.1218, 0.6239, 0.548], ["O", 0.863, 0.5919, 0.7707], ["O", 0.7885, 0.9155, 0.4898], ["La", 0.2081, 0.3254, 0.7576], ["B", 0.5988, 0.2573, 0.3168], ["B", 0.0608, 0.4535, 0.681], ["O", 0.0123, 0.0336, 0.3658], ["O", 0.5082, 0.8401, 0.8034], ["O", 0.7959, 0.9081, 0.3707], ["O", 0.3714, 0.2443, 0.3994], ["B", 0.5353, 0.0015, 0.4514], ["O", 0.4228, 0.8397, 0.5938], ["O", 0.5832, 0.2959, 0.4322], ["B", 0.7729, 0.0196, 0.8878], ["O", 0.9517, 0.3969, 0.294], ["O", 0.7122, 0.5678, 0.7075], ["O", 0.1248, 0.1628, 0.669], ["O", 0.6778, 0.3168, 0.8308], ["La", 0.563, 0.5186, 0.6372], ["O", 0.2272, 0.7341, 0.4756], ["O", 0.6581, 0.3902, 0.5073], ["O", 0.0383, 0.745, 0.4181], ["B", 0.3136, 0.3614, 0.5827], ["O", 0.6459, 0.5183, 0.2341], ["O", 0.3667, 0.2971, 0.7878], ["H", 0.2875, 0.8629, 0.3073], ["H", 0.5697, 0.5267, 0.2467], ["H", 0.4125, 0.8465, 0.2959], ["H", 0.1937, 0.5338, 0.2751], ["H", 0.1692, 0.7213, 0.84], ["H", 0.7069, 0.3249, 0.864], ["H", 0.9372, 0.7546, 0.8689], ["H", 0.6095, 0.497, 0.9008]]}, "structure_after_r2scan": {"lattice_angstrom": [[11.424, 0.0, 0.0], [-5.712, 9.894, 0.0], [0.0, 0.0, 27.624]], "sites_fractional": [["W", 0.2228, 0.7265, 0.0591], ["Se", 0.8898, 0.3933, 0.9986], ["Se", 0.8889, 0.3935, 0.1199], ["W", 0.3894, 0.06, 0.059], ["Se", 0.0563, 0.7267, 0.9986], ["Se", 0.0558, 0.7265, 0.1195], ["W", 0.2228, 0.2271, 0.0592], ["Se", 0.8905, 0.8942, 0.9984], ["Se", 0.8892, 0.893, 0.1196], ["W", 0.3882, 0.5591, 0.0593], ["Se", 0.0565, 0.2276, 0.9988], ["Se", 0.056, 0.2264, 0.1198], ["W", 0.5554, 0.8934, 0.059], ["Se", 0.2215, 0.5591, 0.9988], ["Se", 0.2225, 0.56, 0.1199], ["W", 0.5562, 0.3939, 0.0588], ["Se", 0.2225, 0.0603, 0.9986], ["Se", 0.2228, 0.06, 0.1195], ["W", 0.7236, 0.727, 0.0588], ["Se", 0.389, 0.3935, 0.9984], ["Se", 0.3898, 0.3934, 0.1197], ["W", 0.8899, 0.0601, 0.059], ["Se", 0.5547, 0.7256, 0.999], ["Se", 0.5563, 0.7265, 0.1193], ["W", 0.7229, 0.2273, 0.0592], ["Se", 0.3889, 0.8931, 0.9984], ["Se", 0.3894, 0.8935, 0.1196], ["W", 0.8895, 0.5597, 0.059], ["Se", 0.5563, 0.2268, 0.9985], ["Se", 0.556, 0.2273, 0.1194], ["W", 0.0559, 0.8934, 0.0591], ["Se", 0.7234, 0.5602, 0.9983], ["Se", 0.7231, 0.5603, 0.1193], ["W", 0.0557, 0.3932, 0.0595], ["Se", 0.7227, 0.0603, 0.999], ["Se", 0.7226, 0.0599, 0.1194], ["B", 0.8119, 0.4108, 0.2763], ["La", 0.528, 0.6644, 0.8744], ["O", 0.9389, 0.6509, 0.6952], ["O", 0.3731, 0.4586, 0.697], ["O", 0.013, 0.8605, 0.6198], ["O", 0.4181, 0.6553, 0.3564], ["B", 0.0675, 0.2723, 0.5594], ["O", 0.7157, 0.3016, 0.3039], ["O", 0.2341, 0.3214, 0.4428], ["O", 0.8396, 0.1887, 0.7747], ["B", 0.8811, 0.6764, 0.8012], ["O", 0.3759, 0.1059, 0.6992], ["O", 0.5314, 0.6763, 0.6683], ["O", 0.4386, 0.0181, 0.4823], ["La", 0.9252, 0.4021, 0.8075], ["O", 0.1063, 0.533, 0.6507], ["La", 0.2467, 0.0486, 0.6195], ["La", 0.5609, 0.4007, 0.7888], ["B", 0.8424, 0.17, 0.8843], ["O", 0.5912, 0.2226, 0.7387], ["O", 0.1522, 0.4304, 0.8231], ["La", 0.6362, 0.9189, 0.6438], ["B", 0.8733, 0.8743, 0.5056], ["B", 0.5732, 0.1768, 0.6198], ["B", 0.8254, 0.5786, 0.7219], ["O", 0.7261, 0.8529, 0.894], ["O", 0.9342, 0.8464, 0.4674], ["B", 0.8697, 0.0392, 0.3618], ["O", 0.5622, 0.3852, 0.2942], ["B", 0.3488, 0.832, 0.632], ["O", 0.0016, 0.7008, 0.5049], ["O", 0.9228, 0.9022, 0.5505], ["O", 0.8508, 0.1411, 0.36], ["O", 0.4478, 0.8754, 0.4185], ["O", 0.2359, 0.9714, 0.5325], ["O", 0.3454, 0.5627, 0.4532], ["B", 0.9902, 0.7663, 0.4653], ["O", 0.539, 0.2299, 0.358], ["O", 0.8129, 0.8664, 0.63], ["B", 0.8902, 0.8878, 0.363], ["O", 0.0157, 0.2085, 0.6015], ["O", 0.4112, 0.8659, 0.6765], ["O", 0.3371, 0.2842, 0.5991], ["La", 0.9823, 0.6278, 0.6093], ["B", 0.3335, 0.9849, 0.5083], ["La", 0.2202, 0.6847, 0.3921], ["O", 0.1691, 0.5398, 0.3032], ["O", 0.713, 0.0551, 0.8682], ["O", 0.9008, 0.7774, 0.3619], ["O", 0.6426, 0.5874, 0.4157], ["La", 0.9478, 0.9049, 0.709], ["O", 0.647, 0.0741, 0.4489], ["O", 0.3449, 0.8614, 0.3188], ["O", 0.4306, 0.3476, 0.4825], ["B", 0.8605, 0.097, 0.7492], ["B", 0.6631, 0.8857, 0.521], ["O", 0.7692, 0.4816, 0.2492], ["O", 0.911, 0.6578, 0.8484], ["B", 0.1065, 0.6697, 0.5073], ["O", 0.5012, 0.5899, 0.7924], ["La", 0.3271, 0.6391, 0.5403], ["O", 0.1671, 0.9243, 0.7188], ["O", 0.8062, 0.4038, 0.5711], ["O", 0.9, 0.0944, 0.9014], ["O", 0.3081, 0.615, 0.8752], ["La", 0.7071, 0.1819, 0.5358], ["O", 0.7523, 0.9987, 0.7227], ["B", 0.9105, 0.8752, 0.6003], ["O", 0.7309, 0.5608, 0.5793], ["B", 0.2158, 0.5581, 0.8407], ["La", 0.2011, 0.7215, 0.7204], ["B", 0.071, 0.2164, 0.6473], ["La", 0.5704, 0.7512, 0.4249], ["B", 0.0121, 0.7622, 0.3722], ["O", 0.8802, 0.7805, 0.7815], ["O", 0.588, 0.494, 0.8701], ["B", 0.7146, 0.5478, 0.3947], ["B", 0.6462, 0.4744, 0.2578], ["O", 0.975, 0.2659, 0.5256], ["La", 0.5949, 0.0449, 0.7867], ["La", 0.7898, 0.2831, 0.394], ["B", 0.4302, 0.5949, 0.6989], ["O", 0.3881, 0.6554, 0.7356], ["O", 0.1654, 0.6414, 0.8169], ["O", 0.5356, 0.7999, 0.5053], ["B", 0.7289, 0.456, 0.5564], ["O", 0.7015, 0.9777, 0.5559], ["O", 0.1114, 0.4308, 0.4631], ["O", 0.7746, 0.493, 0.3756], ["O", 0.4936, 0.1405, 0.5801], ["B", 0.2347, 0.4389, 0.4539], ["O", 0.0642, 0.4653, 0.7322], ["B", 0.3449, 0.3085, 0.443], ["B", 0.4914, 0.2588, 0.3993], ["O", 0.3548, 0.9542, 0.7654], ["O", 0.415, 0.5093, 0.5746], ["B", 0.2998, 0.9991, 0.7324], ["B", 0.0335, 0.4768, 0.3159], ["O", 0.5589, 0.2612, 0.6551], ["B", 0.4193, 0.6218, 0.3122], ["O", 0.9812, 0.0988, 0.7523], ["B", 0.9905, 0.3486, 0.486], ["O", 0.4259, 0.5968, 0.2689], ["O", 0.8758, 0.3412, 0.4708], ["O", 0.2189, 0.811, 0.6297], ["O", 0.8842, 0.2987, 0.8824], ["O", 0.2013, 0.3437, 0.5476], ["O", 0.0072, 0.4624, 0.3634], ["B", 0.5505, 0.3476, 0.481], ["O", 0.6681, 0.1403, 0.6259], ["B", 0.4737, 0.6876, 0.777], ["O", 0.0961, 0.7558, 0.3416], ["O", 0.0768, 0.3147, 0.6782], ["B", 0.5146, 0.1974, 0.7002], ["O", 0.0995, 0.5911, 0.5453], ["O", 0.8477, 0.5589, 0.7729], ["O", 0.7579, 0.873, 0.4909], ["La", 0.1963, 0.314, 0.7584], ["B", 0.6014, 0.3066, 0.3174], ["B", 0.0764, 0.4377, 0.6848], ["O", 0.9837, 0.0228, 0.3566], ["O", 0.5162, 0.8038, 0.8018], ["O", 0.7705, 0.8942, 0.3699], ["O", 0.3714, 0.2543, 0.4025], ["B", 0.514, 0.9843, 0.4468], ["O", 0.4168, 0.8187, 0.5937], ["O", 0.5767, 0.2949, 0.4388], ["B", 0.7759, 0.9823, 0.8882], ["O", 0.9425, 0.443, 0.2779], ["O", 0.6955, 0.5257, 0.7088], ["O", 0.1065, 0.1268, 0.6621], ["O", 0.6641, 0.2714, 0.8281], ["La", 0.5487, 0.4844, 0.6382], ["O", 0.2143, 0.7231, 0.4774], ["O", 0.6431, 0.3868, 0.5158], ["O", 0.0327, 0.7442, 0.4214], ["B", 0.3204, 0.3756, 0.5744], ["O", 0.6135, 0.5532, 0.2328], ["O", 0.3485, 0.267, 0.7807], ["H", 0.2572, 0.8473, 0.3085], ["H", 0.5347, 0.559, 0.2443], ["H", 0.3891, 0.8521, 0.2906], ["H", 0.1892, 0.5492, 0.269], ["H", 0.1938, 0.7222, 0.836], ["H", 0.68, 0.271, 0.8625], ["H", 0.9237, 0.731, 0.8692], ["H", 0.6441, 0.4844, 0.894]]}, "definitions": "The barrier for holes is the channel's valence edge less the insulator's, and that for electrons is the insulator's conduction edge less the channel's. By our own rule, the glass's valence edge passes over one filled level for every 20 anions, which in oxides usually puts it 0.2 to 0.7 eV under the highest, and with nitrogen can put it further. Its conduction edge passes over up to as many empty levels that are spread over fewer than ten atoms.", "run_times": ["r²SCAN and HSE06 on the channel in our DFT code, 2 runs (3 to 12 atoms): 24 to 45 s each on 16 vCPUs (AMD EPYC, Intel Xeon).", "melt, quench and vibrations of the glass with PET-MAD, 6 runs (115 atoms): 2,564 to 2,788 s each on 4 vCPUs (AMD EPYC).", "r²SCAN relaxation of the glass in our DFT code, 6 runs (115 atoms): 233 to 749 s each on 16 vCPUs (AMD EPYC).", "levels of the glass in our DFT code, once with HSE06 and twice with dielectric-dependent PBE0, 6 runs (115 atoms): 263 to 948 s each on 16 vCPUs (AMD EPYC, Intel Xeon).", "melt and quench of the film with PET-MAD, 16 runs (147 atoms): 2,411 to 3,089 s each on 4 vCPUs (AMD EPYC).", "relaxation of the sheet on the film with PET-MAD and D3, 16 runs (183 atoms): 415 to 739 s each on 4 vCPUs (AMD EPYC).", "r²SCAN+rVV10 relaxation of the stack in our DFT code, 16 runs (183 atoms): 76 to 324 s each on 16 vCPUs (AMD EPYC, Intel Xeon)."]}